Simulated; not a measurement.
{"formula": "CaAgScF6", "space_group": "P4_2nm", "property": "Seebeck coefficient against doping and temperature", "of": {"carriers": "holes"}, "method": {"name": "Boltzmann equation at a constant relaxation time, on r²SCAN's bands with spin–orbit coupling", "program": "The DFT code and BoltzTraP2 26.3.1", "known_error": "In our only tests with gaps over 1 eV in r²SCAN, on three oxides and TiCoSb, whose gaps reach 2.2 eV, it fell short of all 14 measured coefficients, typically by a third. Our checks add no k-points between the lines that a note describes, so a value can occasionally be off by several times what they show, above all where many bands cross near an edge, as in a supercell."}, "notes": ["Each mass is that of one parabolic band with as many holes and the same conductivity or Seebeck coefficient.", "While one sign of carrier conducts, the coefficient depends on how the relaxation time changes with energy, and not on its length. The second set of values has scattering in proportion to the density of states, which in doped crystals missed measurements by more, nearly always falling short, and sometimes had the wrong sign.", "Doping only moves the Fermi level in the static crystal's bands, which is crude at 10²¹ per cm³. Phonon drag and polarons are left out, and whether the crystal can be so doped or so heated isn't calculated.", "The remaining notes are on the crystal's structure and ground state.", "r²SCAN puts Cu's and Ag's filled d levels too high, so such a compound's gap is typically 1 to 2 eV too narrow, and can close."], "caution": "Some of these results are doubtful; see the notes after them.", "structure": {"cell": {"a": 5.17, "c": 10.36}, "sites": [["Ag", "2a", 0, 0, 0], ["Ca", "2a", 0, 0, 0.3291], ["Sc", "2a", 0, 0, 0.6652], ["F", "4c", 0.1759, 0.1759, 0.5127], ["F", "4c", 0.196, 0.196, 0.8029], ["F", "4c", 0.2245, 0.2245, 0.1786]], "relaxed_in": "r²SCAN", "starting_structure": "a calculated one from the Alexandria database"}, "values": {"net_doping_per_cm3": [1e+18, 1e+19, 1e+20, 1e+21], "seebeck_coefficient_microvolt_per_K": {"300 K": [816, 618, 419, 215], "600 K": [826, 627, 428, 224], "900 K": [830, 632, 433, 230]}, "seebeck_coefficient_with_scattering_by_density_of_states_microvolt_per_K": {"300 K": [836, 637, 438, 233], "600 K": [834, 635, 436, 232], "900 K": [834, 636, 437, 234]}, "seebeck_coefficient_by_axis_microvolt_per_K": {"a": {"300 K": [816, 618, 419, 215], "600 K": [826, 627, 428, 224], "900 K": [830, 632, 433, 230]}, "c": {"300 K": [null, null, null, null], "600 K": [null, null, null, null], "900 K": [null, null, null, null]}}, "conductivity_over_relaxation_time_1e18_per_ohm_m_s": {"300 K": [0.0036, 0.036, 0.35, 3.5], "600 K": [0.0026, 0.026, 0.26, 2.5], "900 K": [0.0019, 0.019, 0.18, 1.8]}, "conductivity_over_relaxation_time_by_axis_1e18_per_ohm_m_s": {"a": {"300 K": [0.0053, 0.053, 0.53, 5.2], "600 K": [0.0039, 0.039, 0.39, 3.7], "900 K": [0.0028, 0.028, 0.28, 2.6]}, "c": {"300 K": [null, null, null, null], "600 K": [null, null, null, null], "900 K": [null, null, null, null]}}, "fermi_level_below_the_valence_band_top_eV": {"300 K": [-0.2, -0.14, -0.08, -0.02], "600 K": [-0.44, -0.32, -0.2, -0.07], "900 K": [-0.68, -0.5, -0.32, -0.14]}, "conductivity_mass_in_electron_masses": {"300 K": [7.9, 7.9, 7.9, 8.1], "600 K": [11, 11, 11, 11], "900 K": [15, 15, 15, 16]}, "seebeck_mass_in_electron_masses": {"300 K": [12, 12, 12, 11], "600 K": [6.5, 6.5, 6.5, 5.9], "900 K": [4.5, 4.5, 4.5, 4.1]}, "highest_power_factor_over_relaxation_time_1e10_W_per_m_K2_s": {"300 K": 16, "600 K": 12, "900 K": 9.2}, "doping_at_that_power_factor_per_cm3": {"300 K": 1e+21, "600 K": 1e+21, "900 K": 1e+21}, "seebeck_coefficient_at_that_power_factor_microvolt_per_K": {"300 K": 215, "600 K": 224, "900 K": 230}, "gap_of_these_bands_eV": 3.54}, "ground_state": {"method": "r²SCAN", "program": "dft", "energy_above_hull_meV_per_atom": 41, "magnetic_order": "none"}, "notes_on_the_results": {"notes": ["The holes are so heavy that they may hop rather than move in bands, which the calculation assumes.", "The bands have a gap of 3.54 eV, against a gap of 3.61 eV without spin–orbit coupling.", "Within 0.3 eV of their top, the valence bands have maxima at R (one valley), at R (2 valleys), at Γ (one valley, 0.28 eV lower) and at M (one valley, 0.28 eV lower). Valleys with a barrier of under 15 meV between them count as one. Where two bands cross, the interpolation can make the crossing look like a valley.", "The sums count the calculated bands' states within 1.2 eV of the band edges, with BoltzTraP2's limit on the Fermi function's argument (fd._FD_XMAX) set to 60. For the second set, our script finds the mean squared velocity at each energy in bins of 0.005 meV, on up to eight randomly shifted k-meshes.", "BoltzTraP2 interpolated the bands from 188 k-points that symmetry leaves distinct, and misses further points near the edges by about 1 meV. The crystal's lattice planes lie up to 10.4 Å apart, so each k-point near a band edge was put on a line of 12 across the zone, at right angles to those planes. As a check, the sums were repeated with lines of half as many, and with a Fourier series that is smoother from one line to the next, each time with other random shifts. That changes the given tables of Seebeck coefficients and conductivities by 5% or less, with a coefficient's size taken as at least 86 μV/K and at most 500. Any that it changes by over 5%, or doesn't give, is null, as is an axis's coefficient wherever its conductivity is. So is any mass or power factor that rests on one, or itself changes by over 10%, or whose best doping isn't settled.", "The values without an axis are for grains of all orientations side by side. It can conduct under 5% as well along c as it does at best, so the coefficient there is of little use.", "The highest power factor is sought among the dopings of 10¹⁷ to 10²¹ per cm³ that give the coefficient the carriers' own sign, and leave the Fermi level within 0.5 eV of the gap. At 300, 600 and 900 K it is still rising at one of those limits."]}, "run_times": {"this_property": ["r²SCAN+SOC single point with band energies, 3 runs (18 atoms, 75 k-points): from 7 s (bands at 3 k-points) to 39 s (bands at 24 k-points) on 16 vCPUs, summing to 79 s.", "r²SCAN+SOC single point with band energies (18 atoms, 75 k-points, bands at 124 k-points): 1.8 min on 16 vCPUs (Intel Xeon).", "BoltzTraP2, band interpolation and Boltzmann transport, 3 runs (18 atoms, 24 bands): from 28 s (188 irreducible k-points) to 33 s (106 irreducible k-points) on 4 vCPUs (AMD EPYC), summing to 92 s.", "BoltzTraP2, band interpolation and search for valleys (18 atoms, 24 bands, 70 irreducible k-points): 3 s on 4 vCPUs (AMD EPYC).", "Together these used 56 vCPU-minutes."]}}